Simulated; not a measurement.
{"formula": "ZrO2", "space_group": "Pca2_1", "property": "point defect", "of": {"defect": "In on Zr's site"}, "method": {"name": "r²SCAN supercell at one k-point, searched from several starting structures in PBEsol, corrected for its size, and set against HSE06's band edges, with the energies of the states that are stable or nearly so from a larger supercell of 192 atoms", "program": "VASP 6.6.1, with our DFT code for the band edges and the permittivity, and pydefect 0.10.1 for the correction", "known_error": "Twenty-four acceptors' levels were 0.26 eV from measured ones on average, and mostly too deep, and localised holes were up to 0.8 eV too deep; formation energies were 0.5 eV off for Schottky and Frenkel pairs, nearly all in halides, and a like calculation of neutral oxygen vacancies was 0.8 eV off; those tests had no larger supercell, with which 21 acceptors' error fell from 0.22 to 0.16 eV."}, "notes": ["Charges from +1 to −1 were calculated, in a supercell of 96 atoms whose images lie 10.6 Å apart. There, at one mean-value k-point, away from Γ, VASP relaxed 27 defect structures with PBEsol, and then, with r²SCAN, the best at each charge that the defect held. A relaxation stops, often at its first step in the second functional, once it is predicted to gain under 4 meV more in the first or 8 meV in the second, and that gain is counted. One that runs out of steps may have up to 50 meV left. The size correction (after Kumagai and Oba) uses a static permittivity of 22 to 28 by axis.", "The remaining notes are on the crystal's structure and ground state.", "The gap in r²SCAN is typically 20 to 30% too narrow, by our tests."], "values": {"host_band_gap_eV": 5.5, "stable_charges": [1, 0, -1], "further_charges_may_be_stable": true, "transition_levels": [{"charges": "+1/0", "above_valence_band_eV": 0.71, "below_conduction_band_eV": 4.79}, {"charges": "0/-1", "above_valence_band_eV": 0.8, "below_conduction_band_eV": 4.7, "kind": "hole localised at the defect"}], "formation_energy_with_fermi_level_at_valence_band_top_eV": {"+1": 1.41, "0": 2.11, "-1": 2.91}, "formation_energy_with_fermi_level_in_mid_gap_eV": 0.16, "growth_for_these_energies": {"favours_the_defect": "most", "chemical_potentials_from_elements_at_0_K_eV": {"In": -2.98, "Zr": -8.98}, "in_equilibrium_with": ["O₂ gas at 1000 K and 1 bar", "solid In₂O₃ from the Materials Project"]}, "unpaired_electrons": {"+1": 0, "0": 1, "-1": 0}, "capture_of_a_carrier": {"charge_before": 0, "captures": "electron", "zero_phonon_line_eV": 4.7, "relaxation_energy_eV": 1.07, "mean_phonon_energy_meV": 53, "huang_rhys_factor": 20.2, "classical_barrier_to_nonradiative_capture_eV": 3.08, "emission_peak_if_radiative_eV": 3.63, "emission_width_at_300_K_eV": 0.64}}, "structure": {"cell": {"a": 5.287, "b": 5.073, "c": 5.098}, "sites": [["Zr", "4a", 0.0306, 0.2336, 0], ["O", "4a", 0.1342, 0.4323, 0.3582], ["O", "4a", 0.2294, 0.9637, 0.7512]], "relaxed_in": "r²SCAN", "starting_structure": "a calculated one from the Materials Project"}, "ground_state": {"method": "r²SCAN", "program": "our DFT code", "energy_above_hull_meV_per_atom": 17, "magnetic_order": "none"}, "notes_on_the_results": {"notes": ["Aligned by the mean electrostatic potential, HSE06's valence-band top lies 0.73 eV below r²SCAN's, and its conduction-band bottom 0.38 eV above r²SCAN's, whose gap is 4.39 eV with the supercell's settings. Unless it is said below, a deep level stays put while those edges move, so its depth changes by that edge's shift.", "With r²SCAN, VASP also relaxed the states that are stable or nearly so in a larger supercell, of 192 atoms whose images lie 14.4 Å apart, and corrected them likewise. That changed their energies by −0.03 eV at +1, +0.01 eV at 0 with the hole trapped and 0.00 eV at −1. The results include those changes, while the structures, the relaxation that follows a capture and any other state's energy are the first cell's. Counting from the valence-band top, the first cell alone gave (+1/0) at 0.67 eV; (0/−1) at 0.81 eV.", "At the level (0/−1) the hole is localised on a single O (one with 1 In and 2 Zr neighbours). Its energy is taken from the orbital that it empties, in the distorted cell with that orbital filled, since r²SCAN would spread it out, and moves with the valence-band top from r²SCAN to HSE06.", "At a charge of −1, it has 7 O at 2.08 to 2.38 Å, where Zr had 7 O at 2.04 to 2.27 Å. At a charge of +1, it has 7 O at 2.03 to 2.41 Å, where Zr had 7 O at 2.04 to 2.27 Å, and lies 0.3 Å off the site, and one O atom has moved 1.0 Å off its site, and two O have formed a bond of 1.52 Å. At a charge of 0 the defect has the localised hole. 70% of its orbital is on one O, with 12% on another O nearby. The first O's bond to In, of 2.08 Å, lengthens by 0.04 Å, and its 2 bonds to Zr, of 2.11 Å, lengthen by 0.15 Å.", "At a charge of 0 the defect can capture an electron from the conduction-band bottom, which frees 4.70 eV. The atoms then move, by 2.3 amu^½ Å in mass-weighted distance, and give 1.07 eV to phonons, so the emission peaks at 3.63 eV. Of that relaxation, 0.30 eV is the correction for the cell's size, mostly for the ions' polarisation beyond it. The motion and its forces are only those within the cell. By the forces that set off that motion, the phonons' mean energy is 53 meV, and so the Huang–Rhys factor is 20. That makes the band 0.56 eV wide at half its height in the cold, and 0.64 eV at 300 K. The two states' parabolas cross 3.1 eV up, which is the classical barrier to capture without light. Any error in HSE06's gap passes into these energies. Stiff modes rule the phonons' mean energy, so the Huang–Rhys factor is a lower bound. The electron is taken from its band's edge, though by this method it first traps itself in this crystal, by perhaps 0.28 eV, which would lower the zero-phonon line by as much. In our tests in GaN, this method's emission peaks were 0.15 to 0.9 eV too low.", "By this method a hole also traps itself in the perfect crystal, by 0.52 eV, so no more than the rest of its depth binds it to the defect.", "O₂ is taken as no richer than at 1000 K and 1 bar, and all else is at 0 K. With the Fermi level less than 2.58 eV below the conduction-band bottom its energy is below zero, so it would form until it had pushed the Fermi level back.", "The charge 0 is stable by only 0.05 eV, which is within this method's error, so it may not be stable at all. No charge more negative than −1 was calculated, so any level at which this In takes electrons into its own s shell is missing. This In has no valence electron left to give once the defect's charge is −1, so at +1 the further holes are on the host's atoms. Only the nearest neighbours are listed, so longer bonds may be left out. HSE06 often makes so wide a gap too narrow, by a few tenths of an eV or, in the widest, by over 2 eV, so levels may lie further from one edge or both than is given, and one just inside the true gap may be missed. The edges' error also passes into the formation energies of charged states, and of those with a shallow or localised carrier.", "The functionals r²SCAN, HSE06 and DD-RSH-CAM agree that this defect can turn positive (a donor level) or negative (an acceptor level), but not on its charges: in r²SCAN it is stable at a charge of +1, 0 and −1; in HSE06 and DD-RSH-CAM at +1 and −1. A level counts here however deep it is, and needn't dope the crystal. Further charges may be stable in each. The one level that can be compared is (+1/−1): HSE06 and DD-RSH-CAM put it 17% and 25% of the way up their gaps, and differ by 8% of the gap. These results aren't independent: each hybrid starts from r²SCAN's structures and spins and tries no other charge, and r²SCAN takes HSE06's band edges.", "Across a series of dopants on Zr's site in this crystal, r²SCAN, HSE06 and DD-RSH-CAM agree on the trend of the levels that all three give as values. Among 12 dopants, 24 pairs of those levels have the same charges and lie at least 5% of the gap apart in some functional, and all three put 24 of these pairs in the same order. That leaves out any level that one of them doesn't settle, on which they may agree less. On whether a dopant can turn positive, negative, both or neither anywhere in the gap, they agree for 9 of the 10 whose stable charges all three give.", "The remaining notes are on the crystal's structure and ground state.", "The crystal lies 17 meV per atom above another structure of this formula, a measured one (COD 2300296) in space group P2_1/c."]}, "run_times": {"this_property": ["Our DFT code, r²SCAN single point (12 atoms, 72 k-points): 4 s on 4 vCPUs (AMD EPYC).", "Our DFT code, HSE06 single point with band energies (12 atoms, 36 k-points, bands at 8 k-points): 55 s on 16 vCPUs (Intel Xeon).", "Our DFT code, r²SCAN single point with band energies (12 atoms, 128 k-points, bands at 4 k-points): 6 s on 4 vCPUs (AMD EPYC).", "Our DFT code, r²SCAN DFPT Γ-point phonons, permittivity and Born charges with their ground state (12 atoms, 72 k-points, further k-points of its own for the field's response): 13 s on 16 vCPUs (AMD EPYC).", "pydefect, finite-size charge corrections, 38 runs: 2 to 3 s each on 4 vCPUs (AMD EPYC), summing to 85 s.", "Its runs, timed or not, include those on the perfect crystal, and any on an element, but not those behind its hull of competing phases."]}}